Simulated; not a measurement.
{"formula": "Sc3TlB", "space_group": "Pm-3m", "property": "electric field gradients and quadrupole couplings", "method": {"name": "r²SCAN", "program": "dft", "known_error": "In our tests on 74 crystals, 83 quadrupole couplings of various elements lay typically 10% from the measured ones, and within 25% four times in five, though small ones can be far off."}, "notes": ["The gradients are for atoms at rest. Vzz is the tensor's principal value of largest size. A coupling is the size of eQVzz/h, for the isotope's tabulated quadrupole moment Q (Stone, IAEA, INDC(NDS)-0833, 2021).", "Spin–orbit coupling is left out, which can move the gradients at and beside Tl. In our tests it moved some heavy elements' by next to nothing, and Bi's in Bi₂Se₃ by over half."], "structure": {"cell": {"a": 4.674}, "sites": [["Sc", "3c", 0, 0.5, 0.5], ["Tl", "1a", 0, 0, 0], ["B", "1b", 0.5, 0.5, 0.5]], "relaxed_in": "r²SCAN", "starting_structure": "a calculated one from the Materials Project"}, "values": {"sites": {"Sc": {"Vzz_1e21_V_per_m2": -10.4, "asymmetry": 0.0, "Vzz_axis": "along ⟨100⟩ (towards a neighbouring B)", "isotope": "45Sc", "quadrupole_coupling_size_MHz": 55.3, "highest_NQR_line_MHz": 11.9}, "Tl": {"Vzz_1e21_V_per_m2": 0.0}, "B": {"Vzz_1e21_V_per_m2": 0.0}}}, "ground_state": {"method": "r²SCAN", "program": "dft", "energy_above_hull_meV_per_atom": 70, "magnetic_order": "none"}, "notes_on_the_results": {"notes": ["Among the atoms of Sc, Vzz lies along 3 different directions."]}, "run_times": {"this_property": ["r²SCAN single point with electric field gradients, 2 runs (5 atoms): 7 s (2,048 k-points) and 12 s (4,000 k-points) on 4 vCPUs (AMD EPYC)."]}}